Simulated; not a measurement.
{"formula": "LiCu2F4", "space_group": "P2_1/m", "property": "refractive index and optical absorption", "method": {"name": "r²SCAN by independent particles, moved to HSE06's gap, without excitons, local fields, phonons or spin–orbit coupling", "program": "dft", "known_error": "We have no test on magnets, and in our tests on 54 other crystals with direct gaps over 1.2 eV, it missed the refractive index measured below the gap by 3% on average."}, "notes": ["In a magnet one shift for all transitions is crude, and those within an ion's own shell, which colour many such crystals, are missing.", "The onsets share the error of HSE06's gap. In our tests on 44 magnetic insulators of 3d metals, HSE06 missed the measured gap, mostly an edge of absorption, by 0.7 eV on average, and was usually too wide.", "Coordinates of k are in the reciprocal axes of the conventional cell.", "The remaining notes are on the crystal's structure and ground state.", "r²SCAN can choose the wrong magnetic order, or give one to a crystal that really has none."], "caution": "Some of these results are doubtful; see the notes after them.", "structure": {"cell": {"a": 3.128, "b": 9.859, "c": 5.059, "beta": 94.48}, "sites": [["Li", "2e", 0.1333, 0.25, 0.8064], ["Cu", "4f", 0.3379, 0.5763, 0.7308], ["F", "2a", 0, 0, 0], ["F", "2e", 0.6335, 0.25, 0.0522], ["F", "4f", 0.2826, 0.1138, 0.5582]], "relaxed_in": "r²SCAN", "starting_structure": "a calculated one from the Alexandria database"}, "values": {"refractive_index_at_long_wavelengths": 2.96, "electronic_permittivity": 10.6, "refractive_index_at_589_nm": 1.0, "refractive_index_at_589_nm_by_polarisation": {"at 34° from c": 0.06, "along b": 1.33, "at 39° from a": 1.61}, "birefringence_at_long_wavelengths": 3.165, "birefringence_at_589_nm": 1.555, "abbe_number": null, "onset_of_direct_absorption_at_1_per_μm_eV": 0.68, "onset_above_band_gap_eV": 0.0, "onset_of_direct_absorption_at_10_per_μm_eV": 0.68, "direct_absorption_at_589_nm_per_μm": 7.4, "efficiency_of_an_ideal_solar_cell_0.5_μm_thick_by_direct_absorption_percent": 15.5}, "ground_state": {"method": "r²SCAN", "program": "dft", "energy_above_hull_meV_per_atom": 99, "magnetic_order": "antiferromagnetic"}, "notes_on_the_results": {"notes": ["Every transition is moved up by 0.32 eV, which makes the least direct gap 0.68 eV, as in HSE06. That is also its band gap, to within 0.02 eV.", "The transition across r²SCAN's least direct gap, at a point near k = (0.31, 0.44, 0.36), is weak: its Kane energy 2|p|²/m is 0.09 eV, as a mean over polarisations. No transition at that point up to 3.0 eV higher has a mean Kane energy of 1 eV. But absorption is strong just above that gap, so the transition across the least direct gap doesn't describe the edge.", "Some polarisation reaches 1 per μm at 0.68 eV, and each has done so by 1.44 eV. But they don't all reach it at once until 1.59 eV.", "Up to 8 eV, the mean ε₂, smoothed by 0.1 eV, has peaks of 29 at 0.8 eV and 0.99 at 1.8 eV.", "Light of 589 nm lies above the direct gap, so the index there is the real part of a complex one, which we haven't tested and which can change fast with the wavelength. The mean index rises by 0.5211 from 656 to 486 nm, for an Abbe number of 0.0, which doesn't count, since the crystal absorbs at or near those wavelengths.", "The mean indices, the absorption, its onsets and the efficiency are from n and k averaged over the three principal polarisations, whose permittivities are the eigenvalues of the complex tensor. The electronic permittivity is the mean of those eigenvalues in the static limit, and so needn't be the mean index squared. At 589 nm the three polarisations have indices of 0.06, 1.33 and 1.61, and coefficients 4πk/λ of 19, 2.6 and 0.98 per μm. The onsets that are given for single polarisations are for linear ones, which needn't be these. Where the polarisations differ much, a real film or powder can be far from their mean, depending on its grains' size and orientation. For the first polarisation, ε₁ is negative, and a flat face would reflect 88% of the light, so the coefficient says how fast light dies away inside the crystal, and not how much of a beam is absorbed. Strong transitions at lower photon energies push at least one polarisation's ε₁ near or below zero there. Local fields and those transitions' lifetimes would move and weaken that resonance, so the values at this wavelength are only rough.", "Sunlight (AM1.5G) offers 61.1 mA/cm² above the band gap of 0.67 eV, of which a film 500 nm thick on a mirror, with no reflection at its front, absorbs 43.2. With only the radiative loss of a perfect absorber with that gap, a film's efficiency would be 15.5%.", "At photon energies where a polarisation has a negative ε₁ and an ε₂ under 0.05, it reflects light and hardly absorbs it, so its k counts as zero in the absorption, the onsets and the efficiency. That holds for a uniform film, and for these smeared lines, which have no far tails. Lines with tails could absorb much of that light, and so could a film of very fine grains, unless all three ε₁ are negative. Counting that k would raise the efficiency from 15.5 to 21.9%. Part of the solar current comes from photon energies at which a polarisation has a negative ε₁, and a flat face would reflect over 90% of its light. Leaving those k out would lower the efficiency from 15.5 to 13.7%.", "Where absorption is strong near so narrow a direct gap, a small error in that gap changes the index greatly, even at long wavelengths. So the index, the permittivity and any birefringence may be far off.", "The remaining notes are on the crystal's structure and ground state.", "Without a U, the gap in r²SCAN of a compound with moments on an open d shell can be several times too narrow."]}, "run_times": {"this_property": ["HSE06 single point with band energies, 2 runs (14 atoms, 48 k-points, spin-polarised): 58 s (bands at 8 k-points) and 63 s (bands at 10 k-points) on 16 vCPUs (Intel Xeon).", "PBEsol+U single point, 2 runs (14 atoms, 20 k-points, spin-polarised): 9 to 13 s each on 4 vCPUs (Intel Xeon).", "PBEsol+U search for the lowest filling of the orbitals (14 atoms, 20 k-points, spin-polarised, light settings): 14 s on 4 vCPUs (Intel Xeon).", "r²SCAN single point with independent-particle optics (14 atoms, 252 k-points, 126-point k-mesh for the optics, 106 bands, k·p interpolation between the k-points, spin-polarised): 22 s on 16 vCPUs (AMD EPYC).", "r²SCAN single point with independent-particle optics (14 atoms, 252 k-points, 1 k-point for the optics, 17 empty bands, spin-polarised): 62 s on 16 vCPUs (Intel Xeon).", "Together these used 57 vCPU-minutes."]}}